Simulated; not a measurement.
{"film": "amorphous silicon oxycarbide with 9% C and no H", "guest": "Ru", "method": "Plane-wave PAW DFT in our DFT code, at Γ, in fixed periodic cells with one added atom of the guest. Many starts were proposed by a learned potential, and r²SCAN found every structure here, with a cutoff of 330 eV, coarse grids and a held total spin. Energies are single points at those structures, with a free spin and the program's search for lower electronic states, in r²SCAN, r²SCAN+rVV10 and PBEsol at 570 eV, and in HSE06 and DD-PBE0 at 510 eV. (The cutoffs are smooth, and the program's warnings quote their upper ends, 10% higher.) Another method may prefer another site, spin or path than r²SCAN's. DD-PBE0 is PBE0 with 1/ε∞ of exact exchange, here 0.39. A full shell with a wide gap was tested for a magnetic state only in r²SCAN. There is no spin–orbit coupling, and no thermal or zero-point term. A cell's highest filled and lowest empty Kohn–Sham levels are given where they lie at the guest, shifted for its images, which can put them outside the gap.", "cells": "The film is modelled by 5 periodic cells, with no surface, which were chosen from 12 for a low energy and a wide gap. Each was built from chosen groups, with no dangling bond, by Wooten, Winer and Weaire's bond switching on our own rough springs, at a chosen 2.3 g/cm³, so its chemistry is assumed, and a deposited film has more defects. The learned potential PET-MAD-S 1.6 then relaxed each, with or without a brief anneal, and kept whichever of 50 or more local disturbances lowered it, and r²SCAN+rVV10 relaxed it to zero stress. This record uses 3 of them.", "check_against_measurements": "We found no measured energy of solution or charge level to check these against. Ten ions' bonds in silica, two silicate glasses and As₂Se₃ were a mean of 3.7% from those in X-ray absorption, and mostly too long, which missed our mark of 3%. The measured ions have compensating charges nearby, which these lack, and six are in a glass of another composition.", "known_errors": "Cells scatter by a median 0.14 eV, and in 10 trials another seed's first search moved the stablest energy by a mean of 0.15 eV (each about 6% of a typical one), and at worst by 0.65 eV. In cells four times as large, 9 energies at charge +1 moved by a mean of 0.02 eV (about 1%), 16 at +2 by 0.10 eV (2%), and 10 at higher charges by 0.25 eV (5%), and at worst by 0.53 eV. About a tenth of charged sites have a potential that is centred away from the guest, and can be further off. VASP's r²SCAN, at the same structures, differed from 21 energies of solution by a mean of 0.04 eV (1.5%). A search twice as hard found a site over 0.1 eV lower for 16 of 81 charges, and ended that much higher for 3. Real films have rarer and deeper sites, and other defects, than a few small cells do, and their density may differ.", "film_alone": {"atoms_in_a_cell": {"Si": 42, "C": 10, "O": 64}, "density_g_per_cm3": 2.38, "r²SCAN_permittivity_at_Γ_as_a_median_of_three_cells": {"static": 4.67, "optical": 2.57}, "gap_at_Γ_eV": {"r²SCAN": 5.34, "r²SCAN+rVV10": 5.29, "PBEsol": 4.69, "HSE06": 6.15, "DD-PBE0": 8.11}}, "definitions": "An energy of solution is that of moving one atom from its own crystal (hcp Ru, relaxed in each semilocal method on a dense mesh), or from the vacuum, to the lowest site found in a cell. Any electrons go to or from the middle of that method's gap. A real contact sets another Fermi level, and each eV higher adds the charge × 1 eV, so a negative energy needn't mean that the metal dissolves. A charge is the whole cell's, and needn't be the guest's oxidation state. Its images are corrected by Kumagai and Oba's scheme. Charges from −1 to +3 were tried. A learned potential relaxed over 100 starts in a cell, in its voids and its bonds, and at each charge r²SCAN relaxed the lowest few and some others. The guest replaces no atom, so a slow reaction with the film could end lower. A charge has values only if r²SCAN leaves no loose electron, hole or spin in the film in at least half of the cells, though the film's own bonds may take up or give a pair of electrons. A level under 0 or over the gap lies in a band. Two of the film's atoms count as bonded up to 0.33 Å over their covalent radii's sum, unless both are Si, Ge, B or P and they share two or more N, O or C neighbours. A bond is listed as broken or made only if their distance also changes by over 0.5 Å, and a metal's contacts with metals, Si or Ge aren't listed.", "stablest_charge_at_mid-gap": {"r²SCAN": "0", "r²SCAN+rVV10": "0", "PBEsol": "0", "HSE06": "0", "DD-PBE0": "0"}, "its_mean_energy_of_solution_eV": {"from_its_crystal": {"r²SCAN": 3.32, "r²SCAN+rVV10": 3.35, "PBEsol": 3.4}, "from_the_free_atom": {"r²SCAN": -2.95, "r²SCAN+rVV10": -3.32, "PBEsol": -4.37, "HSE06": -2.3, "DD-PBE0": -1.73}}, "references'_moments_μB": {"the_free_atom": 4.0}, "mean_charge_levels_over_the_valence_edge_eV": {"r²SCAN": {"+3/+2": -0.36, "+2/+1": 0.92, "+1/0": 1.72, "0/−1": 3.6}, "r²SCAN+rVV10": {"+3/+2": -0.4, "+2/+1": 0.92, "+1/0": 1.72, "0/−1": 3.6}, "PBEsol": {"+3/+2": -0.23, "+2/+1": 0.83, "+1/0": 0.94, "0/−1": 3.35}, "HSE06": {"+3/+2": 0.11, "+2/+1": 1.48, "+1/0": 2.29, "0/−1": 4.28}, "DD-PBE0": {"+3/+2": 0.93, "+2/+1": 2.53, "+1/0": 3.6, "0/−1": 5.39}}, "methods_agree_on": {"the_stablest_charge": true, "the_sign_from_its_crystal": true, "the_sign_from_the_free_atom": true}, "by_charge": {"−1": {"mean_from_its_crystal_eV": {"r²SCAN": 4.26, "r²SCAN+rVV10": 4.31, "PBEsol": 4.41}, "mean_from_the_free_atom_eV": {"r²SCAN": -2.02, "r²SCAN+rVV10": -2.36, "PBEsol": -3.36, "HSE06": -1.1, "DD-PBE0": -0.4}, "r²SCAN_lowest_sites": {"cell 1": {"charge_correction_in_that_eV": 0.3, "film's_bonds_changed": {"broken": {"Si–C": 2}, "made": {"Si–Si": 1}}, "neighbours_Å": "C 2.11, Si 2.17, O 2.33, Si 2.33, O 2.50, C 2.73", "guest's_Bader_charge_e": -0.51, "cell's_moment_μB": 1.0, "guest's_Hirshfeld_moment_μB": 0.73, "highest_filled_level": {"over_the_film's_valence_edge_eV": 3.85, "share_on_the_guest": 0.49}, "lowest_empty_level": {"over_the_film's_valence_edge_eV": 5.4, "share_on_the_guest": 0.57}}, "cell 2": {"charge_correction_in_that_eV": 0.32, "film's_bonds_changed": {"broken": {"Si–C": 2}}, "neighbours_Å": "C 2.06, Si 2.09, O 2.30, Si 2.32, C 2.36", "guest's_Bader_charge_e": -0.73, "cell's_moment_μB": 1.0, "guest's_Hirshfeld_moment_μB": 0.63, "highest_filled_level": {"over_the_film's_valence_edge_eV": 3.07, "share_on_the_guest": 0.53}, "lowest_empty_level": {"over_the_film's_valence_edge_eV": 4.09, "share_on_the_guest": 0.53}}, "cell 3": {"charge_correction_in_that_eV": 0.31, "film's_bonds_changed": {"broken": {"Si–C": 3}}, "neighbours_Å": "C 1.96, C 2.10, Si 2.15, Si 2.37, Si 2.45", "guest's_Bader_charge_e": -0.63, "cell's_moment_μB": 1.0, "guest's_Hirshfeld_moment_μB": 0.31, "highest_filled_level": {"over_the_film's_valence_edge_eV": 3.12, "share_on_the_guest": 0.27}, "lowest_empty_level": {"over_the_film's_valence_edge_eV": 4.12, "share_on_the_guest": 0.3}}}}, "0": {"mean_from_its_crystal_eV": {"r²SCAN": 3.32, "r²SCAN+rVV10": 3.35, "PBEsol": 3.4}, "mean_from_the_free_atom_eV": {"r²SCAN": -2.95, "r²SCAN+rVV10": -3.32, "PBEsol": -4.37, "HSE06": -2.3, "DD-PBE0": -1.73}, "r²SCAN_lowest_sites": {"cell 1": {"film's_bonds_changed": {"broken": {"Si–C": 2}, "made": {"Si–Si": 1}}, "neighbours_Å": "C 2.09, Si 2.20, O 2.36, O 2.37, C 2.38, Si 2.41, Si 2.51", "guest's_Bader_charge_e": -0.27, "cell's_moment_μB": 0, "highest_filled_level": {"over_the_film's_valence_edge_eV": 1.59, "share_on_the_guest": 0.69}, "lowest_empty_level": {"over_the_film's_valence_edge_eV": 4.09, "share_on_the_guest": 0.52}}, "cell 2": {"film's_bonds_changed": {"broken": {"Si–O": 1}}, "neighbours_Å": "O 1.98, O 2.16, Si 2.25, C 2.27, C 2.29, Si 2.35", "guest's_Bader_charge_e": -0.1, "cell's_moment_μB": 0, "highest_filled_level": {"over_the_film's_valence_edge_eV": 1.86, "share_on_the_guest": 0.57}, "lowest_empty_level": {"over_the_film's_valence_edge_eV": 4.0, "share_on_the_guest": 0.43}}, "cell 3": {"film's_bonds_changed": {"broken": {"Si–C": 2}}, "neighbours_Å": "C 2.07, Si 2.16, C 2.19, O 2.37", "guest's_Bader_charge_e": -0.08, "cell's_moment_μB": 0, "highest_filled_level": {"over_the_film's_valence_edge_eV": 2.2, "share_on_the_guest": 0.76}, "lowest_empty_level": {"over_the_film's_valence_edge_eV": 3.85, "share_on_the_guest": 0.55}, "atoms_within_3.6_Å_of_the_guest_xyz": "C 0.10 1.84 0.93; Si 0.75 -0.69 1.90; C -2.10 -0.51 0.34; O -1.25 1.32 -1.51; Si -2.27 -0.02 -1.44; Si -1.17 2.42 -0.23; O -0.64 -2.61 1.35; Si -0.34 1.55 2.69; O -1.60 -1.20 -2.44; Si 1.80 2.48 0.80; O 0.46 0.21 3.22; O 2.71 1.80 -0.40; Si -2.22 -2.21 0.99; Si -2.86 0.78 1.49; O 1.87 -1.74 2.36; O 1.86 -3.01 -0.16; O -1.92 1.10 2.80"}}}, "+1": {"mean_from_its_crystal_eV": {"r²SCAN": 4.27, "r²SCAN+rVV10": 4.27, "PBEsol": 4.81}, "mean_from_the_free_atom_eV": {"r²SCAN": -2.0, "r²SCAN+rVV10": -2.4, "PBEsol": -2.96, "HSE06": -1.52, "DD-PBE0": -1.28}, "r²SCAN_lowest_sites": {"cell 1": {"charge_correction_in_that_eV": 0.33, "film's_bonds_changed": {"broken": {"Si–C": 2}}, "neighbours_Å": "C 2.02, Si 2.25, O 2.31, C 2.33, O 2.36, Si 2.50, Si 2.54", "guest's_Bader_charge_e": 0.08, "cell's_moment_μB": 1.0, "guest's_Hirshfeld_moment_μB": 0.84, "highest_filled_level": {"over_the_film's_valence_edge_eV": -0.03, "share_on_the_guest": 0.57}, "lowest_empty_level": {"over_the_film's_valence_edge_eV": 1.05, "share_on_the_guest": 0.68}}, "cell 3": {"charge_correction_in_that_eV": 0.33, "film's_bonds_changed": {"broken": {"Si–C": 2}, "made": {"Si–O": 1}}, "neighbours_Å": "C 2.01, C 2.14, Si 2.19, O 2.42", "guest's_Bader_charge_e": 0.03, "cell's_moment_μB": 1.0, "guest's_Hirshfeld_moment_μB": 0.87, "highest_filled_level": {"over_the_film's_valence_edge_eV": 0.61, "share_on_the_guest": 0.67}, "lowest_empty_level": {"over_the_film's_valence_edge_eV": 1.64, "share_on_the_guest": 0.73}}}}, "+3": {"mean_from_its_crystal_eV": {"r²SCAN": 9.05, "r²SCAN+rVV10": 9.03, "PBEsol": 8.89}, "mean_from_the_free_atom_eV": {"r²SCAN": 2.78, "r²SCAN+rVV10": 2.36, "PBEsol": 1.13, "HSE06": 3.03, "DD-PBE0": 3.37}, "r²SCAN_lowest_sites": {"cell 1": {"charge_correction_in_that_eV": 2.66, "film's_bonds_changed": {"broken": {"Si–C": 3}, "made": {"Si–O": 1}}, "neighbours_Å": "C 1.69, O 2.22, O 2.39, Si 2.41, Si 2.42", "guest's_Bader_charge_e": 0.1, "cell's_moment_μB": 1.0, "guest's_Hirshfeld_moment_μB": 0.62, "lowest_empty_level": {"over_the_film's_valence_edge_eV": -0.82, "share_on_the_guest": 0.51}}, "cell 2": {"charge_correction_in_that_eV": 2.44, "film's_bonds_changed": {"broken": {"Si–O": 1, "Si–C": 1}, "made": {"Si–O": 2}}, "neighbours_Å": "O 1.93, O 2.01, C 2.11, O 2.20, C 2.22", "guest's_Bader_charge_e": 1.18, "cell's_moment_μB": 1.0, "guest's_Hirshfeld_moment_μB": 0.77, "highest_filled_level": {"over_the_film's_valence_edge_eV": -0.95, "share_on_the_guest": 0.66}, "lowest_empty_level": {"over_the_film's_valence_edge_eV": 0.27, "share_on_the_guest": 0.67}}, "cell 3": {"charge_correction_in_that_eV": 2.4, "film's_bonds_changed": {"broken": {"Si–C": 3}, "made": {"Si–O": 1}}, "neighbours_Å": "C 1.79, C 2.04, Si 2.44, Si 2.48, O 2.51, O 2.69", "guest's_Bader_charge_e": 0.14, "cell's_moment_μB": 1.0, "guest's_Hirshfeld_moment_μB": 0.69, "highest_filled_level": {"over_the_film's_valence_edge_eV": -1.68, "share_on_the_guest": 0.4}, "lowest_empty_level": {"over_the_film's_valence_edge_eV": -0.33, "share_on_the_guest": 0.56}, "atoms_within_3.6_Å_of_the_guest_xyz": "C 0.72 0.55 -1.55; C 1.80 -0.58 0.75; Si -1.16 -1.62 -1.41; Si 0.07 2.47 0.28; O -0.10 0.43 2.47; Si 2.46 -0.17 -0.95; O -0.91 -1.99 1.57; Si 1.51 0.74 2.16; O -2.52 -1.61 -0.51; Si -1.67 0.96 2.36; C -1.64 2.35 1.09; O -2.62 -0.16 1.69; Si -2.45 -1.67 1.14; C 1.62 2.40 1.32; O -0.40 -3.01 -1.26; Si 1.90 -2.30 1.41; O -2.35 1.76 -1.62; O -1.05 -1.27 -2.95; Si 0.61 1.26 -3.31"}}}}, "doubts": ["Some of these results are doubtful; see the notes after them."], "notes_on_the_results": {"doubts": ["At charge +1, the cells' sites rank quite differently in PBEsol and DD-PBE0 than in r²SCAN, so the mean there is probably too high, and its levels unsure.", "At charge +2, the cells' sites rank quite differently in PBEsol and DD-PBE0 than in r²SCAN, so the mean there is probably too high, and its levels unsure.", "At charge +3, the cells' sites rank quite differently in DD-PBE0 than in r²SCAN, so the mean there is probably too high, and its levels unsure."]}, "run_times": ["the guest's starting places, by geometry alone, 3 runs: 12 to 13 s each on 4 vCPUs (AMD EPYC).", "relaxations with a learned potential, and not DFT, 30 runs (117 atoms): 6 to 30 s each on one shared H100.", "relaxations at each charge, in r²SCAN at the searches' cutoff, in our DFT code, 3 runs (117 atoms): 296 to 354 s each on one H200.", "single points in r²SCAN, then r²SCAN+rVV10, then PBEsol, with the search for lower states, in our DFT code, 18 runs (116 to 117 atoms): 46 to 812 s each on 8 vCPUs (AMD EPYC, Intel Xeon).", "single points in HSE06, then DD-PBE0, with the search for lower states, in our DFT code, 18 runs (116 to 117 atoms): 15 to 56 s each on one H200.", "relaxations of the film with the guest taken out, in r²SCAN at the searches' cutoff, in our DFT code, 3 runs (116 atoms): 226 to 273 s each on 4 vCPUs (AMD EPYC).", "single points in r²SCAN, with the search for lower states, in our DFT code, 2 runs (116 atoms): 87 to 98 s each on 8 vCPUs (AMD EPYC).", "the free atom in r²SCAN, in our DFT code (1 atoms): 29 s on 8 vCPUs (AMD EPYC).", "the free atom in r²SCAN+rVV10, in our DFT code (1 atoms): 34 s on 8 vCPUs (AMD EPYC).", "the free atom in PBEsol, in our DFT code (1 atoms): 9 s on 8 vCPUs (AMD EPYC).", "the free atom in HSE06, in our DFT code (1 atoms): 70 s on 8 vCPUs (AMD EPYC).", "the free atom in DD-PBE0, in our DFT code (1 atoms): 137 s on 8 vCPUs (AMD EPYC).", "the guest's own crystal, relaxed in r²SCAN, in our DFT code (2 atoms): 16 s on 8 vCPUs (AMD EPYC).", "the guest's own crystal, relaxed in r²SCAN+rVV10, in our DFT code (2 atoms): 17 s on 8 vCPUs (AMD EPYC).", "the guest's own crystal, relaxed in PBEsol, in our DFT code (2 atoms): 9 s on 8 vCPUs (AMD EPYC)."]}